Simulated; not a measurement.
{"formula": "HfMn6Ga2Sn4", "space_group": "P6/mmm", "property": "orbital make-up of the electronic states", "method": {"name": "r²SCAN, with Löwdin's projections of the states", "program": "our DFT code", "known_error": "In our tests on 61 crystals, our DFT code and VASP agreed within 0.05 eV on a centre and 1 point on a share nine times in ten, but another choice of orbitals often changes a share by 10 to 60% of itself, and typically moves a centre by 0.1 eV, or by 0.3 for an early metal's d and 0.7 for a metal's p."}, "notes": ["Our DFT code projects the states on free atoms' orbitals, made orthogonal by Löwdin's method, and our own script averages over energy, so counts and shares are approximate.", "A shell's centre is the mean energy of the middle 80% of its filled states, over all its element's atoms, and its marks are the means around their 10% and 90% points. Its count includes its share of the bonds, so a formally empty shell has one too.", "Energies are from the Fermi level, and states are counted down to −12 eV, or −17 for Hf 5d, Ga 4s, Ga 4p, Sn 5s and Sn 5p. A shell may have gaps between its marks, so its centre is a mean and needn't be a level. Weight in a distant band can pull a mark far out, and the centre too.", "Densities of states are of both spins, and are converged to about 5%, except beside narrow peaks and in dips. Those at the Fermi level are averaged over about 0.1 eV, so beside a steep edge they take in its tail.", "The rest of the states lies in shells that aren't named, such as most elements' outer s, or in no orbital, as between the atoms. Most metals' empty p shells aren't projected on, so their neighbours' counts and shares take in part of that weight.", "These states are calculated without spin–orbit coupling, which would split Hf 5d and Sn 5p.", "The remaining notes are on the crystal's structure and ground state.", "r²SCAN puts grey tin, the reference for Sn, about 0.1 eV per atom too far below white tin, the metal (against the real difference in Mehl et al., arXiv:2010.07168). So a metal's formation energy can be about 0.1 eV too high for each Sn atom, as our fit to measured intermetallics also finds, with a wide scatter. That changes its energy above the hull only where elemental Sn is a competing phase.", "r²SCAN can give a metal moments that are too large, or that the real one lacks, and can choose the wrong order.", "r²SCAN's large moments on Mn made several metals' volumes over 5% too large in our tests."], "values": {"filled_shells": {"Hf 5d": {"electrons_per_atom": 3.1, "centre_eV": -2.17, "lower_mark_eV": -6.3, "upper_mark_eV": -0.4}, "Mn 3d": {"electrons_per_atom": 5.7, "centre_eV": -2.9, "lower_mark_eV": -4.5, "upper_mark_eV": -1.0}, "Ga 4s": {"electrons_per_atom": 1.2, "centre_eV": -7.12, "lower_mark_eV": -9.1, "upper_mark_eV": -3.2}, "Ga 4p": {"electrons_per_atom": 2.7, "centre_eV": -3.19, "lower_mark_eV": -6.7, "upper_mark_eV": -0.9}, "Sn 5s": {"electrons_per_atom": 1.5, "centre_eV": -7.57, "lower_mark_eV": -10.5, "upper_mark_eV": -2.7}, "Sn 5p": {"electrons_per_atom": 2.9, "centre_eV": -3.45, "lower_mark_eV": -7.7, "upper_mark_eV": -0.9}}, "states_at_the_fermi_level_per_eV_per_atom": 0.49, "mean_states_per_eV_per_atom_in_ranges_from_the_fermi_level": {"−1.5 to 0 eV": 0.56, "−0.3 to 0 eV": 0.41, "0 to 0.3 eV": 0.71, "0 to 1.5 eV": 0.59}, "shares_at_the_fermi_level_percent": {"Mn 3d": 58, "Sn 5p": 15, "Hf 5d": 11, "Ga 4p": 6, "Sn 5s": 2, "Ga 4s": 1, "the rest": 8}, "states_at_the_fermi_level_per_eV_per_atom_of_its_element": {"Hf 5d": 0.71, "Mn 3d": 0.61, "Ga 4s": 0.027, "Ga 4p": 0.19, "Sn 5s": 0.028, "Sn 5p": 0.23}}, "structure": {"cell": {"a": 5.502, "c": 8.827}, "sites": [["Hf", "1a", 0, 0, 0], ["Mn", "6i", 0.5, 0, 0.2292], ["Ga", "2c", "1/3", "2/3", 0], ["Sn", "2d", "1/3", "2/3", 0.5], ["Sn", "2e", 0, 0, 0.3304]], "relaxed_in": "r²SCAN", "starting_structure": "a calculated one, made by putting other elements into a structure from the Materials Project or the Crystallography Open Database and relaxing it with the learned potential PET-OMat"}, "ground_state": {"method": "r²SCAN", "program": "our DFT code", "energy_above_hull_meV_per_atom": 20, "magnetic_order": "ferromagnetic"}, "notes_on_the_results": {"notes": ["Within 1.5 eV of the Fermi level the density of states, per eV and atom and averaged over about 0.1 eV, is highest (0.82) at +0.30 eV. It stays above half of that from −0.13 to +0.78 eV. Within 1.5 eV of the Fermi level it is lowest (0.38) at −0.20 eV."]}, "run_times": {"this_property": ["Our DFT code, r²SCAN single point with density of states (13 atoms, 256 k-points, 1,568-point k-mesh for the density of states, spin-polarised): 52 s on 16 vCPUs (AMD EPYC)."]}}